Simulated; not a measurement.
{"formula": "BiMgO3", "space_group": "R3", "property": "phonon spectrum", "method": {"name": "harmonic phonons by finite displacements in r²SCAN", "program": "The DFT code for the forces and phonopy 4.13 for the interpolation, with our own scripts for the force constants and sums", "known_error": "In our tests of r²SCAN on insulators without moments, the highest optical frequency at Γ, without any longitudinal shift, was typically 1.3% from the measured one (91 crystals) and the entropy at 298 K 1.2% (62), with nine in ten within about 6 and 4%, but one soft polar mode was 30% too low."}, "notes": ["The force constants are from frozen waves at 4 distinct wavevectors, on a superlattice that is at least 11 Å across.", "The LO–TO splitting is from Born charges and ε∞ found by perturbation theory with r²SCAN.", "The optical frequencies at Γ are without the shift of the longitudinal modes.", "The sums over the modes are given whether or not the crystal survives to each temperature, and leave out anharmonicity and thermal expansion.", "An instability between the calculated wavevectors could be missed, as could a weak one to a uniform strain.", "The Debye temperature is that of a Debye spectrum with the same mean frequency, and can lie far from the usual one, which rests on the sound waves.", "The dispersion's lines are in the reciprocal axes of the conventional cell, and run from Γ up to the wave that doubles the primitive cell. A point with * is interpolated, which is least sure for the lowest branches, and can make a real mode imaginary. At ζ = 0 the longitudinal modes have their shift for that direction.", "Wavevectors q are in the reciprocal axes of the conventional cell.", "The vibrations are calculated without spin–orbit coupling, which can shift them with such heavy atoms.", "The remaining notes are on the crystal's structure and ground state.", "The gap in r²SCAN is typically 20 to 30% too narrow, by our tests."], "values": {"has_imaginary_modes": false, "highest_frequency_cm-1": 616, "optical_frequencies_at_gamma_cm-1": [103, 127, 127, 207, 207, 238, 238, 266, 280, 285, 285, 288, 316, 316, 326, 328, 328, 355, 402, 402, 459, 475, 475, 529, 548, 548, 602], "highest_longitudinal_frequency_at_gamma_cm-1": 612, "frequencies_at_zone_boundary_cm-1": {"q = (1/2, 0, 1/2)": [61, 66, 73, 99, 145, 148, 182, 204, 226, 234, 246, 257, 280, 288, 291, 300, 320, 332, 349, 358, 379, 402, 424, 482, 500, 522, 529, 550, 598, 616], "q = (0, 1/2, 1)": [61, 74, 87, 112, 132, 135, 169, 204, 209, 234, 241, 267, 276, 285, 298, 304, 322, 333, 341, 363, 397, 407, 418, 487, 493, 516, 550, 553, 596, 601], "q = (0, 0, 3/2)": [63, 63, 76, 131, 131, 132, 197, 197, 231, 237, 237, 267, 292, 292, 301, 313, 313, 340, 340, 387, 392, 392, 420, 492, 500, 500, 543, 543, 585, 610]}, "dispersion_cm-1": {"(ζ, 0, 0)": {"ζ = 0": [0, 0, 0, 103, 127, 150, 207, 217, 238, 239, 266, 280, 285, 288, 296, 317, 323, 326, 328, 355, 388, 402, 455, 459, 475, 513, 529, 548, 602, 611], "ζ = 3/4*": [55, 69, 82, 105, 141, 147, 178, 202, 228, 245, 255, 269, 278, 282, 298, 308, 315, 332, 338, 360, 385, 407, 438, 478, 498, 506, 542, 550, 590, 610], "ζ = 3/2": [61, 74, 87, 112, 132, 135, 169, 204, 209, 234, 241, 267, 276, 285, 298, 304, 322, 333, 341, 363, 397, 407, 418, 487, 493, 516, 550, 553, 596, 601]}, "(ζ, ζ, 0)": {"ζ = 0": [0, 0, 0, 103, 127, 150, 207, 217, 238, 239, 266, 280, 285, 288, 296, 317, 323, 326, 328, 355, 388, 402, 455, 459, 475, 513, 529, 548, 602, 611], "ζ = 1/3*": [62, 71, 81, 111, 123, 155, 188, 204, 216, 231, 250, 268, 272, 286, 294, 303, 318, 327, 346, 355, 385, 399, 423, 476, 507, 514, 538, 555, 602, 606], "ζ = 1/2": [61, 74, 87, 112, 132, 135, 169, 204, 209, 234, 241, 267, 276, 285, 298, 304, 322, 333, 341, 363, 397, 407, 418, 487, 493, 516, 550, 553, 596, 601]}, "(0, 0, ζ)": {"ζ = 0": [0, 0, 0, 107, 127, 127, 207, 207, 238, 238, 280, 285, 285, 285, 314, 317, 317, 328, 328, 351, 402, 402, 414, 475, 475, 492, 548, 548, 577, 612], "ζ = 3/4*": [44, 48, 77, 103, 120, 135, 200, 204, 229, 256, 261, 272, 275, 285, 305, 314, 323, 330, 339, 373, 384, 409, 417, 482, 492, 492, 544, 549, 581, 611], "ζ = 3/2": [63, 63, 76, 131, 131, 132, 197, 197, 231, 237, 237, 267, 292, 292, 301, 313, 313, 340, 340, 387, 392, 392, 420, 492, 500, 500, 543, 543, 585, 610]}}, "density_of_states": {"bin_width_cm-1": 40, "percent_of_modes": [0, 7, 6, 7, 4, 8, 10, 13, 10, 5, 6, 2, 8, 7, 2, 4]}, "mean_frequency_cm-1": 316, "mean_frequency_by_element_cm-1": {"Bi": 130, "Mg": 290, "O": 386}, "debye_temperature_of_the_mean_frequency_K": 605, "widest_gap_cm-1": 21, "branch_groups": [{"branches": 3, "range_cm-1": [0, 87], "kinetic_energy_percent": {"Bi": 88}}, {"branches": 3, "range_cm-1": [99, 157], "kinetic_energy_percent": {"Bi": 80, "O": 13}}, {"branches": 20, "range_cm-1": [165, 522], "kinetic_energy_percent": {"O": 68, "Mg": 28}}, {"branches": 2, "range_cm-1": [528, 556], "kinetic_energy_percent": {"O": 96}}, {"branches": 2, "range_cm-1": [577, 616], "kinetic_energy_percent": {"O": 94}}], "zero_point_energy_meV_per_atom": 58.7, "vibrational_free_energy_meV_per_atom": {"50 K": 58, "100 K": 57, "200 K": 47, "298 K": 28, "600 K": -65, "1000 K": -245}, "vibrational_entropy_J_per_K_mol_atoms": {"50 K": 1.7, "100 K": 5.5, "200 K": 14.0, "298 K": 21.3, "600 K": 36.8, "1000 K": 49.1}, "isochoric_heat_capacity_J_per_K_mol_atoms": {"50 K": 3.2, "100 K": 8.4, "200 K": 16.4, "298 K": 20.1, "600 K": 23.5, "1000 K": 24.4}, "isochoric_specific_heat_at_298_K_J_per_g_K": 0.358, "mean_on_site_force_constant_N_per_m": {"Bi": 326, "Mg": 130, "O": 159}, "rms_displacement_along_one_axis_at_298_K_Å": {"Bi": 0.073, "Mg": 0.081, "O": 0.087}, "rms_displacement_along_one_axis_at_0_K_Å": {"Bi": 0.029, "Mg": 0.052, "O": 0.058}, "rms_displacement_by_axis_at_298_K_Å": {"Bi": {"c": 0.075, "perpendicular to c": 0.072}, "Mg": {"c": 0.082, "perpendicular to c": 0.08}, "O": {"c": 0.091, "perpendicular to c": 0.084}}}, "structure": {"cell": {"a": 5.542, "c": 14.216}, "sites": [["Bi", "3a", 0, 0, 0], ["Bi", "3a", 0, 0, 0.2738], ["Mg", "3a", 0, 0, 0.4829], ["Mg", "3a", 0, 0, 0.7745], ["O", "9b", 0.017, 0.313, 0.8731], ["O", "9b", 0.0289, 0.6151, 0.0435]], "relaxed_in": "r²SCAN", "starting_structure": "a calculated one from the Alexandria database"}, "ground_state": {"method": "r²SCAN", "program": "dft", "energy_above_hull_meV_per_atom": 76, "magnetic_order": "none"}, "notes_on_the_results": {"notes": ["The zone's boundary is listed only where a wave doubles the cell. The softest mode there has 89% of its kinetic energy on Bi, and moves the atoms mostly perpendicular to c. Bi moves furthest."]}, "run_times": {"this_property": ["r²SCAN single point, 21 runs (10 atoms, 6×6×6 k-mesh): 13 to 30 s each on 4 vCPUs (AMD EPYC), summing to 7.9 min.", "r²SCAN single point, 72 runs (20 atoms, 108 k-points): 9 to 18 s each on 16 vCPUs, summing to 16 min.", "r²SCAN DFPT permittivity and Born charges with their ground state (10 atoms, 5×5×5 k-mesh, further k-points of its own for the field's response): 10 s on 16 vCPUs (AMD EPYC).", "phonopy, phonon spectrum and thermal properties from given force constants (10 atoms): 5 s on 4 vCPUs (AMD EPYC).", "phonopy, phonon density of states from given force constants (10 atoms): 3 s on 4 vCPUs (AMD EPYC).", "phonopy, phonon dispersion from given force constants (10 atoms): 2 s on 4 vCPUs (AMD EPYC).", "Together these used 4.8 vCPU-hours."]}}